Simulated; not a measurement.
{"material": "amorphous Sn₆₅Zn₂₅Ga₁₀ oxide", "nominal_atomic_percent": {"Ga": 3.7, "O": 62.96, "Sn": 24.07, "Zn": 9.26}, "how_its_cells_were_made": "The learned potential PET-MAD-S 1.6 cooled 6 melts of about 100 atoms (starting temperature 3300 to 3600 K) at 72 to 79 K/ps, with its pressure corrected to DFT's, to 45% of their starting temperature, and then to 300 K in a few ps. VASP, in r²SCAN+rVV10 without spin, then relaxed each glass's atoms and volume at 0 K. Springs kept the hot anions from pairing. So fast a quench leaves more disorder than a real glass has, and the composition may really crystallise or unmix.", "cell": "Number 4 of 6. One cell's values scatter about the glass's.", "atoms_in_the_cell": {"Ga": 4, "O": 64, "Sn": 24, "Zn": 10}, "structure": {"method": "A learned potential's quench, last relaxed in r²SCAN+rVV10 by our DFT code.", "cubic_cell_side_angstrom": 10.789, "positions_angstrom": {"Ga": [[0.85, 3.29, 7.68], [5.54, 5.15, 2.12], [5.82, 7.74, 5.02], [7.41, 2.51, 9.68]], "O": [[5.89, 3.64, 9.26], [7.3, 10.33, 6.73], [1.17, 0.08, 6.47], [8.21, 3.63, 5.35], [3.14, 7.61, 9.22], [10.04, 6.7, 2.25], [7.78, 7.06, 10.62], [6.58, 6.72, 2.6], [3.74, 5.18, 2.62], [1.47, 4.36, 9.44], [0.5, 1.11, 0.77], [8.18, 1.02, 2.2], [10.58, 9.55, 8.92], [2.47, 10.06, 8.53], [2.71, 2.39, 1.63], [4.84, 1.24, 7.84], [0.87, 4.82, 3.54], [7.9, 9.8, 9.5], [8.62, 3.63, 2.68], [3.41, 5.3, 8.06], [6.59, 9.36, 4.25], [5.52, 3.36, 6.52], [1.6, 7.8, 3.47], [8.37, 7.91, 7.87], [7.38, 6.77, 5.32], [7.53, 5.14, 7.57], [9.04, 8.57, 3.55], [2.51, 2.12, 4.37], [9.97, 5.84, 5.28], [4.21, 8.42, 1.19], [10.22, 4.41, 7.97], [10.74, 2.31, 3.29], [0.79, 1.91, 9.0], [0.01, 3.74, 0.69], [2.61, 2.66, 7.25], [1.65, 9.38, 0.66], [10.28, 8.67, 5.79], [2.5, 8.18, 6.27], [6.82, 9.21, 1.41], [5.81, 6.98, 8.65], [0.7, 7.07, 7.9], [3.58, 2.76, 9.96], [6.2, 1.42, 4.7], [8.18, 4.12, 10.25], [3.75, 10.65, 5.56], [8.97, 1.46, 10.53], [6.35, 1.22, 10.53], [0.15, 2.89, 5.91], [9.38, 9.03, 0.79], [10.45, 6.66, 10.24], [4.86, 6.14, 5.74], [3.47, 0.35, 0.35], [1.08, 10.44, 3.62], [6.05, 4.22, 3.81], [4.36, 8.14, 3.86], [5.92, 3.33, 1.48], [1.85, 6.46, 0.76], [3.47, 10.37, 3.02], [7.87, 1.99, 7.95], [9.38, 0.68, 5.04], [5.46, 5.75, 0.29], [5.29, 9.36, 9.66], [5.23, 8.59, 6.7], [5.45, 0.92, 2.37]], "Sn": [[1.98, 0.25, 1.84], [0.91, 8.96, 7.34], [4.68, 1.95, 0.7], [10.58, 7.36, 4.19], [4.26, 3.47, 8.14], [6.59, 8.95, 8.15], [4.1, 7.04, 7.4], [8.19, 7.61, 1.89], [5.29, 9.56, 2.64], [1.64, 6.31, 9.49], [9.7, 2.26, 1.58], [3.01, 0.66, 7.22], [9.25, 8.2, 9.64], [6.91, 2.5, 3.12], [6.78, 5.43, 9.56], [6.52, 4.93, 5.64], [6.47, 1.46, 6.66], [8.46, 9.77, 5.08], [2.7, 9.2, 4.53], [0.57, 1.19, 4.85], [7.75, 10.72, 0.48], [1.67, 2.75, 10.64], [3.35, 9.36, 10.24], [9.99, 3.98, 4.37]], "Zn": [[2.6, 3.79, 3.38], [5.64, 7.67, 0.04], [3.2, 6.95, 2.2], [10.49, 0.5, 9.63], [0.45, 7.99, 1.14], [8.85, 6.45, 6.75], [0.62, 5.3, 1.72], [4.21, 1.26, 4.21], [9.95, 4.74, 9.86], [8.74, 3.54, 7.23]]}}, "density": {"method": "The volume that VASP's r²SCAN+rVV10 gave after the learned potential's quench.", "known_error": "It was 4% from the measured density (root mean square) in 45 oxide glasses and dense films.", "g_per_cm3": 6.35}, "thermal_conductivity": {"method": "Calculated by the harmonic theory of Allen and Feldman, in r²SCAN+rVV10 without spin, by our plane-wave PAW DFT code. That relaxed the cell's atoms again at its volume, to 0.003 eV/Å, and found its force constants by perturbation theory, at 500 eV and Γ. They were interpolated to 4×4×4 wavevectors, with the long-ranged forces of the Born charges. A mode's diffusivity sums its couplings to the others by the heat flux, and we gave that sum's delta function a Gaussian's standard deviation of 1.1 meV, which is four spacings of the lower half of the modes. The modes have Bose–Einstein statistics, and the structure is frozen at every temperature. Anharmonicity, the long free paths of sound waves, any electrons' heat and a film's interfaces are left out.", "known_error": "It usually reads low, and it failed its check on films. For about 55 bulk oxide glasses at room temperature, it gave a median 0.8 of the measured value, and 0.65 to 1.1 for eight in ten. About a quarter of those were measured as diffusivities, which we multiplied by our own heat capacities. For 19 oxide and nitride films the median was 0.8 too, but that range was 0.5 to 1.6, and it predicted the changes between one laboratory's films no better than assuming none. In–Zn and In–Ga–Zn oxides read 0.45 to 0.75, and no oxide of Hf or Zr could be checked. Other temperatures are nearly unchecked, and the cold values can be much lower still, as Si₃N₄'s was at 100 K.", "at_300_k_w_per_m_k": 0.82, "along_x_y_and_z_at_300_k_w_per_m_k": [0.805, 0.8, 0.854], "by_temperature_w_per_m_k": {"100 K": 0.431, "150 K": 0.581, "200 K": 0.689, "250 K": 0.766, "300 K": 0.82, "400 K": 0.887, "500 K": 0.923, "600 K": 0.945}}, "dielectric_response": {"method": "Perturbation theory in r²SCAN+rVV10 by our DFT code, on a shifted 2×2×2 mesh, with the ions' part from the harmonic modes at Γ. One soft mode can dominate that part in a cell.", "known_error": "These weren't themselves checked against measurements. In 356 oxide cells both constants were a median 2% above those of a method in VASP, whose static constant erred by about 25% against measured oxides. That one was 1.6 to 1.8 times too high for five of nine films with much La or Zr, and only 0.4 to 0.6 of the four highest measured constants, those of Nb₂O₅, SrTa₂O₆, LaLuO₃ and a bismuth borate.", "electronic_dielectric_constant": 4.28, "static_dielectric_constant": 13.4, "mean_born_charges_e": {"Ga": 3.14, "O": -2.07, "Sn": 4.09, "Zn": 2.19}}, "run_times": ["r²SCAN+rVV10 relaxation, perturbation theory with a field and Allen–Feldman sums in our DFT code (102 atoms): 736 s on 16 vCPUs (AMD EPYC)."]}